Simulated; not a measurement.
{"reaction": "[Pt(OH)₄(H₂O)₂] + C₂H₃N₃ ⇌ [Pt(C₂H₃N₃)(OH)₄(H₂O)] + H₂O", "what": "Exchange of hydroxide, oxide or water for C₂H₃N₃, to give Pt(IV) with 1 × 1,2,4-triazole, at a net charge of 0", "ligand": {"name": "1,2,4-triazole", "as_a_neutral_molecule": "C₂H₃N₃", "SMILES_without_its_movable_protons,_and_with_its_donors_numbered": "c1[n:3]c[n-:1][n:2]1"}, "about": "An equilibrium in water at 25 °C and infinite dilution, of the sort that decides what wet etches, cleans and polishes dissolve and keep in solution. A complex here has one central atom, and is given in its lowest form found, with whatever number of bound waters that has. Ions and ligands are crossed to fill series, so many of these species would really precipitate, polymerise or react further, or form too slowly to be seen, and none of that is considered.", "series": ["Exchange of hydroxide, oxide or water for C₂H₃N₃, to give M(IV) with 1 × 1,2,4-triazole, at a net charge of 0", "Exchange of hydroxide, oxide or water for L, with a charge of 0, to give Pt(IV) with 1 × L, at a net charge of 0", "Exchange of hydroxide, oxide or water for C₂H₃N₃, to give Pt(IV) with n × 1,2,4-triazole, at a net charge of 0", "Exchange of hydroxide, oxide or water for C₂H₃N₃, to give Pt(IV) with 1 × 1,2,4-triazole, at a net charge of q"], "method": {"solvent": "There are two models of the water, both inside a continuum. The fuller one gives each solute 12 explicit outer waters, beyond any that are bound to its centre. The other has no outer waters. The continuum has no hydrogen bonds, and hydrates small or highly charged ions too weakly, so without outer waters a reaction that neutralises charge is often too favourable by many powers of ten.", "structures": "The learned potential OrbMol-v2, with a cheap continuum and corrections from DFT, searched the number of bound waters, the donors, the protons' places, the shape and the conformation. The lowest forms were then relaxed in B3LYP-D4 by PySCF, in C-PCM water with SMD's radii, with def2-SVP on H to F, def2-TZVP on heavier atoms (less the main groups' f functions), and diffuse functions on N, chalcogens and halogens. They were ranked by their free energy in ωB97M-V, the main method, less 8 kJ/mol for each bound water, which is our estimate of its gain from outer waters. The lowest was given outer waters, as were any close second and any likely form with one or two more bound waters, which may last only among outer ones. The lowest of those was then taken, by that method and the potential's vibrations, or by DFT's own where those were in doubt. It's used in every method. The model with no outer waters uses the form from which that cluster was begun, which needn't be its own lowest. Except under its clusters, a species is described below as it is with no outer waters.", "outer_waters": "The learned potential searched about 250 arrangements of the outer waters on that form, and B3LYP-D4 relaxed the whole of the likeliest cluster in which the solute keeps its protons and ligands. Its vibrations are from one-sided differences of DFT's forces, less the potential's estimate of their anharmonic error. A solute X has the chemical potential of X(H₂O)₁₂, less that of (H₂O)₁₂ at a twelfth of the liquid's concentration. One minimum so stands for the liquid's many arrangements. Bound waters may come off as it relaxes, which leaves more than 12 outer ones, and those further ones are subtracted at water's own chemical potential. The solute's conformation isn't searched again among the waters, so it may keep an inner hydrogen bond that they would really open. A free ligand, or an ion with only water's ligands, usually has the mean of two or three independent searches. Any CCSD(T) value with outer waters is ωB97M-V's, plus what CCSD(T) changes in the reaction without them, in which each proton is for this counted as H₃O⁺ less H₂O. There is none if a species has another form among the waters.", "free_energies": "All methods share the terms for nuclear motion: a rigid rotor with B3LYP-D4's unscaled harmonic vibrations, from differences of its forces, with Grimme's free-rotor entropy for modes under about 100 cm⁻¹. Small imaginary wavenumbers, which waters' nearly free turns often give, count as real. The terms include the spin's multiplicity and the symmetry number, which for a complex and its clusters is that of its donors on the nearest ideal polyhedron, halved if it's chiral and its ligand isn't. A linear complex has the whole molecule's, if that is larger. Other forms, conformers and orbital degeneracy aren't counted. Solutes are at 1 mol/L, and water is the pure liquid.", "energies": "Final energies are single points by PySCF, in the def2-TZVPD basis with density fitting, in SMD's continuum of water at 25 °C, with SMD18's radii for Br and I and at least 2 Å for each metal. Elements past Kr have def2's scalar-relativistic core potentials, and there is no other relativity, no spin–orbit coupling and no counterpoise correction. The second continuum is C-PCM, with 1.2 times the van der Waals radii (1.32 Å for H, and at least 2.4 Å for metals) and no surface tensions. The values in a vacuum are on the same structures. There most ions with two or more negative charges don't bind their last electrons, which only the basis holds in. CCSD(T) is a composite estimate of its basis limit in a vacuum, with ωB97M-V's solvation energy added: Hartree–Fock in quadruple zeta, MP2's correlation extrapolated from triple and quadruple zeta (both by PySCF), and Psi4's DLPNO-CCSD(T) less its local MP2 in triple zeta, with its normal cut-offs, but for a tight one on pairs and looser ones on triples. The bases are jun-cc-pV(n+d)Z for H, B to F and Al to Cl, cc-pwCVnZ for the d block, and aug-cc-pwCVnZ less its highest diffuse shell for the heavier p block, with core potentials from Cu on. The d block's outer cores and the heavier p block's d shells are correlated, and other cores are frozen. On 14 small reactions of ours, the local approximation was 0.014 eV (0.6% of their mean size) from canonical CCSD(T) on average, and at most 0.04 eV (3%), and bound every complex a little too weakly.", "water": "With outer waters, a water molecule's chemical potential is the step from (H₂O)₁₂ to (H₂O)₁₃, by the means of about 16 searches of each. Without them, it's that of one molecule in the continuum, at 55.34 mol/L.", "properties": "Charges, spins and Wiberg's bond orders are of ωB97M-V's orbitals in SMD, in intrinsic atomic orbitals that are built on the free atoms' Hartree–Fock orbitals. The frontier levels are that calculation's too, where the lowest empty one is often a diffuse state, and the dipole is about the centre of mass.", "tests": "Of 464 species that were searched again with twice the starts, 13 came out over 14 kJ/mol lower with outer waters, which is 2.5 powers of ten in a constant, and 13 as much higher. The largest fall was 25 kJ/mol. Of 925 searches of outer waters on ions that had several, 1 ended over 25 kJ/mol above their middle one, or the lower of two. Such a stray is left out, but wouldn't be noticed in a complex with a ligand, which nearly always has only one. In 189 reactions with no outer waters, ωB97M-V/def2-QZVPPD was 2.9 kJ/mol from the main method on average (4.2% of their free energies' mean size). In 189 reactions with no outer waters, ωB97M-V by Psi4 was 0.9 kJ/mol from the main method on average (1.3% of their free energies' mean size).", "runs": "The runs below include those on rival forms, whose warnings needn't apply to the forms that are used."}, "results": [{"model": "with 12 outer waters", "equation": "[Pt(OH)₄(H₂O)₂] + C₂H₃N₃ ⇌ [Pt(C₂H₃N₃)(OH)₄(H₂O)] + H₂O", "known_error": "We found too few measured constants of this sort to check it. As a rough guide, this is the check of our binding constants. Against 553 binding constants that were measured, or follow from measured constants, ωB97M-V's values with 12 outer waters were 2.5 powers of ten off on average (50% of their mean size), with a mean error of +1.8.", "scatter": "Independent searches of one solute's outer waters scatter by about 6 kJ/mol, which here is a standard deviation of about 1.3 in the value.", "log₁₀ K of exchange": {"ωB97M-V": 9.1, "PBE0-D3(BJ)": 8.2, "r²SCAN-D4": 8.2, "CCSD(T)": 10.2}, "agreement": "The 4 methods agree in sign, and span 2.0, or 22% of ωB97M-V's value. They share the structures and the model of the water, whose errors aren't in that spread."}, {"model": "with no outer waters", "equation": "[Pt(OH)₄(H₂O)₂] + C₂H₃N₃ ⇌ [Pt(C₂H₃N₃)(OH)₄(H₂O)] + H₂O", "known_error": "We found too few measured constants of this sort to check it. As a rough guide, this is the check of our binding constants. Against 553 binding constants that were measured, or follow from measured constants, ωB97M-V's values with no outer waters were 9.3 powers of ten off on average (185% of their mean size), with a mean error of +9.3.", "log₁₀ K of exchange": {"ωB97M-V": 7.5, "PBE0-D3(BJ)": 8.3, "r²SCAN-D4": 7.8, "LC-ωPBE-D3(BJ)": 8.9, "CCSD(T)": 8.6}, "agreement": "The 5 methods agree in sign, and span 1.4, or 19% of ωB97M-V's value. They share the structures and the model of the water, whose errors aren't in that spread.", "in_another_continuum": {"ωB97M-V in C-PCM": 9.1}}], "free_energy's_parts_kJ_per_mol": {"ωB97M-V energy in a vacuum": -41.7, "ωB97M-V SMD solvation": -20.3, "B3LYP-D4 nuclear motion, with spin and symmetry": 19.3, "total with no outer waters": -42.7, "ωB97M-V change to the model with outer waters": -9.3, "total with 12 outer waters": -51.9}, "second_search": {"about": "The species were searched again, with twice the starts and other random numbers, and their outer waters once more. The record's other values are the first search's.", "equation": "[Pt(OH)₄(H₂O)₂] + C₂H₃N₃ ⇌ [Pt(C₂H₃N₃)(OH)₄(H₂O)] + H₂O", "ωB97M-V's log₁₀ K of exchange": {"with 12 outer waters": 6.6, "with no outer waters": 7.2}, "ωB97M-V_free_energy_above_the_first_search's_form_with_no_outer_waters_kJ_per_mol": {"[Pt(OH)₄(H₂O)₂]": 0.1, "C₂H₃N₃": 0.0, "[Pt(C₂H₃N₃)(OH)₄(H₂O)]": 1.4}}, "species": [{"species": "[Pt(OH)₄(H₂O)₂]", "spin": "singlet", "spins_tried": ["singlet"], "coordination_number": 6, "shape": "octahedral", "opposite_each_other": ["H₂O and OH", "H₂O and OH", "OH and OH"], "bonds_to_the_centre": [{"donor": "OH", "B3LYP-D4_lengths_Å": [1.96, 1.961, 2.013, 2.013], "ωB97M-V_bond_orders": [0.61, 0.61, 0.46, 0.46]}, {"donor": "H₂O", "B3LYP-D4_lengths_Å": [2.11, 2.11], "ωB97M-V_bond_orders": [0.27, 0.27]}], "ωB97M-V_charges_e": {"Pt": 1.73, "H₂O, on average": 0.2, "OH, on average": -0.53}, "most_positive_proton": {"on": "O", "ωB97M-V_charge_e": 0.446, "B3LYP-D4_bond_length_Å": 0.976}, "ωB97M-V_levels_eV": {"highest filled": -9.927, "lowest empty": 0.267}, "ωB97M-V_dipole_D": 5.08, "ωB97M-V_SMD_solvation_energy_kJ_per_mol": -150.3, "CCSD_T1_diagnostic": 0.0178, "B3LYP-D4_zero_point_energy_kJ_per_mol": 275.7, "symmetry_number": 2, "searched": {"relaxations by the learned potential": 264, "constitutions ranked by DFT": 6, "forms that DFT began to relax": 5}, "its_clusters_with_outer_waters": [{"hydrogen_bonds_given_to_the_outer_waters": 7, "hydrogen_bonds_taken_from_them": 9, "ωB97M-V_charge_on_them_e": -0.14, "B3LYP-D4_bonds_to_the_centre_Å": {"OH": [1.979, 1.993, 2.022, 2.022], "H₂O": [2.074, 2.089]}, "ωB97M-V_chemical_potential_less_that_with_no_outer_waters_kJ_per_mol": -37.2}, {"hydrogen_bonds_given_to_the_outer_waters": 7, "hydrogen_bonds_taken_from_them": 8, "ωB97M-V_charge_on_them_e": -0.11, "B3LYP-D4_bonds_to_the_centre_Å": {"OH": [1.987, 1.99, 2.021, 2.023], "H₂O": [2.07, 2.08]}, "ωB97M-V_chemical_potential_less_that_with_no_outer_waters_kJ_per_mol": -41.6}, {"hydrogen_bonds_given_to_the_outer_waters": 5, "hydrogen_bonds_taken_from_them": 8, "ωB97M-V_charge_on_them_e": -0.11, "B3LYP-D4_bonds_to_the_centre_Å": {"OH": [1.981, 1.986, 2.012, 2.028], "H₂O": [2.068, 2.076]}, "ωB97M-V_chemical_potential_less_that_with_no_outer_waters_kJ_per_mol": -37.9}]}, {"species": "C₂H₃N₃", "spin": "singlet", "the_ligands'_movable_protons_are_on": {"ring N (like atom 1)": 1}, "most_positive_proton": {"on": "N", "ωB97M-V_charge_e": 0.378, "B3LYP-D4_bond_length_Å": 1.02}, "ωB97M-V_most_negative_donor's_charge_e": -0.51, "ωB97M-V_levels_eV": {"highest filled": -10.079, "lowest empty": 1.347}, "ωB97M-V_dipole_D": 4.02, "ωB97M-V_SMD_solvation_energy_kJ_per_mol": -46.5, "CCSD_T1_diagnostic": 0.0138, "B3LYP-D4_zero_point_energy_kJ_per_mol": 157.5, "symmetry_number": 1, "searched": {"relaxations by the learned potential": 132, "constitutions ranked by DFT": 2, "forms that DFT began to relax": 2}, "its_clusters_with_outer_waters": [{"hydrogen_bonds_given_to_the_outer_waters": 1, "hydrogen_bonds_taken_from_them": 3, "ωB97M-V_charge_on_them_e": -0.1, "ωB97M-V_chemical_potential_less_that_with_no_outer_waters_kJ_per_mol": 20.5}, {"hydrogen_bonds_given_to_the_outer_waters": 1, "hydrogen_bonds_taken_from_them": 3, "ωB97M-V_charge_on_them_e": -0.1, "ωB97M-V_chemical_potential_less_that_with_no_outer_waters_kJ_per_mol": 21.4}, {"hydrogen_bonds_given_to_the_outer_waters": 1, "hydrogen_bonds_taken_from_them": 2, "ωB97M-V_charge_on_them_e": -0.1, "ωB97M-V_chemical_potential_less_that_with_no_outer_waters_kJ_per_mol": 20.8}]}, {"species": "[Pt(C₂H₃N₃)(OH)₄(H₂O)]", "spin": "singlet", "spins_tried": ["singlet"], "coordination_number": 6, "shape": "octahedral", "opposite_each_other": ["H₂O and OH", "OH and OH", "OH and ring N (like atom 1) of C₂H₃N₃"], "bonds_to_the_centre": [{"donor": "ring N (like atom 1) of C₂H₃N₃", "B3LYP-D4_lengths_Å": [2.044], "ωB97M-V_bond_orders": [0.38]}, {"donor": "OH", "B3LYP-D4_lengths_Å": [1.966, 1.986, 2.017, 2.019], "ωB97M-V_bond_orders": [0.6, 0.51, 0.46, 0.46]}, {"donor": "H₂O", "B3LYP-D4_lengths_Å": [2.114], "ωB97M-V_bond_orders": [0.27]}], "ωB97M-V_charges_e": {"Pt": 1.71, "C₂H₃N₃": 0.35, "OH, on average": -0.56, "H₂O": 0.17}, "the_ligands'_movable_protons_are_on": {"ring N (like atom 3)": 1}, "most_positive_proton": {"on": "O", "ωB97M-V_charge_e": 0.442, "B3LYP-D4_bond_length_Å": 0.975}, "ωB97M-V_levels_eV": {"highest filled": -9.593, "lowest empty": 0.461}, "ωB97M-V_dipole_D": 14.0, "ωB97M-V_SMD_solvation_energy_kJ_per_mol": -186.2, "CCSD_T1_diagnostic": 0.0174, "B3LYP-D4_zero_point_energy_kJ_per_mol": 373.0, "symmetry_number": 1, "searched": {"relaxations by the learned potential": 176, "constitutions ranked by DFT": 13, "forms that DFT began to relax": 9}, "other_forms": [{"form": "[Pt(C₂H₃N₃)(OH)₄(H₂O)]", "spin": "singlet", "shape": "octahedral", "donors": {"ring N (like atom 3) of C₂H₃N₃": 1, "H₂O": 1, "OH": 4}, "the_ligands'_movable_protons_are_on": {"ring N (like atom 1)": 1}, "free_energy_above_it_with_no_outer_waters_kJ_per_mol": {"ωB97M-V": -5.6, "PBE0-D3(BJ)": -4.0, "r²SCAN-D4": -3.7, "LC-ωPBE-D3(BJ)": -5.7}}], "B3LYP-D4_harmonic_wavenumbers_cm⁻¹": "29 70 113 156 184 196 204 212 220 227 229 244 267 272 280 295 315 335 412 526 554 577 606 629 700 702 712 877 881 906 939 975 980 989 1000 1028 1084 1128 1173 1233 1358 1453 1558 1573 1590 3290 3304 3458 3573 3726 3738 3757 3764 3768", "B3LYP-D4_atoms_Å": "Pt 0.000 0.000 0.000; C -1.809 3.650 -0.258; N -2.685 3.005 -1.075; C -2.277 1.721 -1.150; N -1.198 1.607 -0.404; N -0.893 2.810 0.160; H -1.874 4.705 -0.002; H -2.756 0.930 -1.722; O 1.062 0.399 -1.671; O -1.154 -1.231 -1.009; O 1.243 1.327 1.078; O 1.219 -1.502 0.448; O -1.090 -0.352 1.660; H -3.497 3.410 -1.544; H 0.775 2.196 1.032; H 1.716 -0.315 -1.729; H -1.792 -1.554 -0.349; H 2.086 1.455 0.604; H 0.833 -2.287 0.027; H -0.634 -1.082 2.108", "forms_compared_with_outer_waters": {"about": "Each is from its own search, and as DFT left it. Their free energies are by ωB97M-V and the learned potential's vibrations, and are unsure by about 10 kJ/mol. ", "forms": [{"form": "[Pt(C₂H₃N₃)(OH)₄(H₂O)]", "spin": "singlet", "shape": "octahedral", "donors": {"ring N (like atom 1) of C₂H₃N₃": 1, "OH": 4, "H₂O": 1}, "the_ligands'_movable_protons_are_on": {"ring N (like atom 3)": 1}, "free_energy_kJ_per_mol": 0}, {"form": "[Pt(C₂H₃N₃)(OH)₄(H₂O)]", "spin": "singlet", "shape": "octahedral", "donors": {"ring N (like atom 3) of C₂H₃N₃": 1, "H₂O": 1, "OH": 4}, "the_ligands'_movable_protons_are_on": {"ring N (like atom 1)": 1}, "free_energy_kJ_per_mol": 2}]}, "its_clusters_with_outer_waters": [{"hydrogen_bonds_given_to_the_outer_waters": 6, "hydrogen_bonds_taken_from_them": 8, "ωB97M-V_charge_on_them_e": -0.27, "B3LYP-D4_bonds_to_the_centre_Å": {"ring N (like atom 1) of C₂H₃N₃": [2.027], "OH": [1.981, 2.006, 2.02, 2.027], "H₂O": [2.073]}, "ωB97M-V_chemical_potential_less_that_with_no_outer_waters_kJ_per_mol": -36.3}], "the_first_cluster's_B3LYP-D4_atoms_Å": "Pt 0.000 0.000 0.000; C -1.732 3.558 -1.072; N -2.754 2.732 -1.420; C -2.336 1.483 -1.157; N -1.112 1.557 -0.670; N -0.719 2.857 -0.618; H -1.761 4.642 -1.160; H -2.912 0.577 -1.310; O 1.539 0.624 -1.149; O -0.630 -1.144 -1.489; O 0.730 1.062 1.624; O 1.104 -1.534 0.672; O -1.581 -0.558 1.138; H -3.733 2.951 -1.706; H 0.138 1.820 1.944; H 1.933 -0.167 -1.581; H -1.550 -1.399 -1.297; H 1.639 1.422 1.412; H 1.044 -2.230 -0.003; H -1.246 -1.147 1.845; O 2.500 -1.525 -2.730; H 3.305 -1.293 -3.216; H 1.757 -1.292 -3.338; O -5.475 2.553 -1.748; H -6.076 3.251 -1.447; H -5.463 1.883 -1.015; O 0.874 1.974 -3.384; H 1.136 1.550 -2.521; H 1.699 2.319 -3.756; O -3.108 1.415 2.053; H -2.534 0.647 1.756; H -3.454 1.154 2.921; O 3.153 1.640 0.688; H 3.537 0.816 1.069; H 2.685 1.300 -0.127; O 0.180 -0.679 -4.021; H 0.399 0.279 -3.998; H -0.218 -0.837 -3.127; O -3.532 -1.486 -0.423; H -3.793 -2.393 -0.209; H -2.838 -1.236 0.249; O 3.650 -0.986 1.447; H 2.724 -1.210 1.163; H 3.681 -1.200 2.391; O -5.211 0.694 0.268; H -4.557 1.061 0.903; H -4.767 -0.123 -0.050; O -0.873 2.907 2.539; H -1.750 2.475 2.375; H -0.854 3.676 1.948; O 1.704 4.139 0.229; H 0.898 3.648 -0.051; H 2.324 3.439 0.495; O -0.151 -2.308 2.920; H 0.226 -1.808 3.659; H 0.430 -2.095 2.143"}], "run_times": ["a search by a learned potential (OrbMol-v2, with a cheap continuum), with single points by B3LYP-D4 in C-PCM water in PySCF, 3 runs (3 to 15 atoms): 18 to 106 s each on 8 vCPUs (AMD EPYC).", "relaxation of the likeliest forms by B3LYP-D4 in C-PCM water, in PySCF, 4 runs (15 to 20 atoms): 292 to 974 s each on 8 vCPUs (AMD EPYC).", "a search by a learned potential (OrbMol-v2, with a cheap continuum), with single points and forces by B3LYP-D4 in C-PCM water in PySCF, 2 runs (15 to 20 atoms): 138 to 475 s each on 8 vCPUs (AMD EPYC, Intel Xeon).", "relaxation of the likeliest forms by B3LYP-D4 in C-PCM water, in PySCF, 3 runs (3 to 8 atoms): 17 to 44 s each on 4 vCPUs (AMD EPYC, Intel Xeon).", "vibrations by B3LYP-D4 in C-PCM water, in PySCF, 3 runs (3 to 8 atoms): 5 to 62 s each on 4 vCPUs (AMD EPYC).", "def2-TZVPD single points in PySCF, in four functionals in SMD water, and in ωB97M-V also in C-PCM and a vacuum, 18 runs (3 to 20 atoms): 11 to 837 s each on 4 vCPUs (AMD EPYC, Intel Xeon).", "vibrations by B3LYP-D4 in C-PCM water, in PySCF, 6 runs (15 to 20 atoms): 158 to 596 s each on 16 vCPUs (AMD EPYC).", "a search of outer waters by a learned potential (OrbMol-v2, with a cheap continuum), 12 runs (44 to 56 atoms): 462 to 1,138 s each on 32 vCPUs (AMD EPYC, Intel Xeon).", "relaxation with outer waters by B3LYP-D4 in C-PCM water, in PySCF, 12 runs (44 to 56 atoms): 395 to 1,762 s each on 16 vCPUs (AMD EPYC, Intel Xeon).", "vibrations with outer waters by B3LYP-D4 in C-PCM water, in PySCF, 18 runs (44 to 56 atoms): 1,163 to 2,198 s each on 32 vCPUs (AMD EPYC, Intel Xeon).", "def2-TZVPD single points in PySCF, in three functionals in SMD water, 8 runs (44 to 51 atoms): 509 to 1,348 s each on 16 vCPUs (AMD EPYC).", "def2-TZVPD single points in PySCF, in three functionals in SMD water, 4 runs (56 atoms): 738 to 1,177 s each on 32 vCPUs (AMD EPYC, Intel Xeon).", "a search by a learned potential (OrbMol-v2, with a cheap continuum), with single points by B3LYP-D4 in C-PCM water in PySCF, 2 runs (8 to 15 atoms): 48 to 177 s each on 16 vCPUs (AMD EPYC, Intel Xeon).", "a search by a learned potential (OrbMol-v2, with a cheap continuum), with single points and forces by B3LYP-D4 in C-PCM water in PySCF, 2 runs (15 to 20 atoms): 128 to 564 s each on 16 vCPUs (AMD EPYC)."]}